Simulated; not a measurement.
{"formula": "NiO", "space_group": "Fm-3m", "property": "the electronic and static permittivities, Born charges and optical vibrations at Γ", "method": {"name": "the dielectric response, starting from the crystal as relaxed in r²SCAN+D4", "program": "our DFT code", "run_in": "PBEsol+U", "as_run": ["Perturbation theory here doesn't take r²SCAN+D4 with spin, so the crystal was relaxed again in PBEsol+U, with a U of 6.2 eV on Ni. Its cell is then 2.0% larger, and its gap on the k-mesh is 3.10 eV."], "in_general": "Perturbation theory gives the electronic permittivity and Born charges, without dispersion corrections. Where it can't take the ground state's functional, the crystal is relaxed in another. Harmonic vibrations give the ions' part. Against measurements, r²SCAN's electronic permittivity was typically 5% off (HSE06's 2%), at worst 31% high or 66% low, and the top frequency 3%. Across 120 crystals, r²SCAN's static permittivity was typically 4% off below 20, and 21% above. Our DFT code gives the electrons' response and force constants. A repeat uses VASP. Our own scripts take slopes where VASP gives only forces or Berry phases, impose symmetry and sum rules, find the modes, and apply Gonze and Lee's formulas.", "caveats": ["In our tests on other crystals, without a U, PBEsol's electronic permittivity was typically 10% above measurement, and more at narrow gaps."]}, "notes": ["Our DFT code calculated the response to a field and the vibrations at Γ by perturbation theory in PBEsol+U, for the relaxed crystal, in its magnetic order and averaged over that order's domains."], "structure": {"cell": {"a": 4.153}, "sites": [["Ni", "4a", 0, 0, 0], ["O", "4b", 0.5, 0.5, 0.5]], "relaxed_in": "r²SCAN+D4", "starting_structure": "a measured one from the Crystallography Open Database"}, "values": {"electronic_permittivity": 5.8, "static_permittivity": 12.7, "refractive_index": 2.407, "birefringence": 0, "lowest_optical_vibration_at_Γ_in_cm⁻¹": 384, "highest_vibration_at_Γ_without_the_longitudinal_shift_in_cm⁻¹": 384, "highest_vibration_at_Γ_with_the_longitudinal_shift_in_cm⁻¹": 569}, "notes_on_the_results": {"notes": ["Perturbation theory here doesn't take r²SCAN+D4 with spin, so the crystal was relaxed again in PBEsol+U, with a U of 6.2 eV on Ni. Its cell is then 2.0% larger, and its gap on the k-mesh is 3.10 eV. In our tests on other crystals, without a U, PBEsol's electronic permittivity was typically 10% above measurement, and more at narrow gaps.", "Electronic permittivity ε∞, with the ions held: 5.80. Well below the gap and above the vibrations, the mean gives a refractive index of 2.407.", "Born charges in e, as means over directions: Ni +2.19, O −2.19.", "Static permittivity, with the ions free and the cell held: 12.7. The ions' part comes from the vibration at 384 cm⁻¹, whose kinetic energy is 79% O and 21% Ni.", "Optical vibrations at Γ, without the longitudinal shift, in cm⁻¹: 384* (×3). Those marked * are infrared-active. With the field that a long polar wave brings, the highest frequency in any direction is 569 cm⁻¹."]}, "run_times": {"this_calculation": ["Our DFT code, PBEsol+U single point, 2 runs (4 atoms, spin-polarised): 3 s (256 k-points) and 7 s (1,323 k-points) on 4 vCPUs (Intel Xeon).", "Our DFT code, PBEsol+U relaxation (4 atoms, 256 k-points, spin-polarised, 5 steps): 15 s on 4 vCPUs (Intel Xeon).", "Our DFT code, PBEsol+U single point with band energies, 2 runs (4 atoms, 1,323 k-points, spin-polarised): 6 s (bands at 24 k-points) and 8 s (bands at 155 k-points) on 4 vCPUs (Intel Xeon).", "Our DFT code, PBEsol+U DFPT Γ-point phonons, permittivity and Born charges with their ground state (4 atoms, 256 k-points, 256-point k-mesh for the field's response in a reduced basis, spin-polarised): 1.9 min on 4 vCPUs (Intel Xeon).", "Together these used 10 vCPU-minutes."]}}